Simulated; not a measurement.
{"formula": "Ca2ZnAl", "space_group": "Fm-3m", "property": "plasma frequency and Fermi velocity", "method": {"name": "r²SCAN", "program": "The DFT code and BoltzTraP2 26.3.1", "known_error": "In our tests on 28 metals, its plasma frequencies missed the measured ones by 13% in the median and were mostly too high, most of all in the magnets Fe and FeSn, at 1.7 and 2.6 times the measured."}, "notes": ["BoltzTraP2 interpolated the bands from 195 irreducible k-points. The sums over the Fermi surface are at 300 K, without spin–orbit coupling. The plasma frequency is Drude's, unscreened. All electrons are taken to have one mean free path λ, which isn't calculated. Correlations that make electrons heavier are left out."], "values": {"plasma_frequency_eV": 5.57, "rms_fermi_velocity_1e5_m_per_s": 7.96, "resistivity_times_mean_free_path_1e-16_ohm_m2": 13.2}, "structure": {"cell": {"a": 7.392}, "sites": [["Ca", "8c", 0.25, 0.25, 0.25], ["Zn", "4a", 0, 0, 0], ["Al", "4b", 0.5, 0.5, 0.5]], "relaxed_in": "r²SCAN", "starting_structure": "a calculated one from the Alexandria database"}, "ground_state": {"method": "r²SCAN", "program": "dft", "energy_above_hull_meV_per_atom": 64, "magnetic_order": "none"}, "notes_on_the_results": {"notes": ["On their own k-mesh, these sums have 0.47 states per eV and atom at the Fermi level.", "The remaining notes are on the crystal's structure and ground state.", "Another structure of this formula, one from Alexandria in space group Amm2, lies 21 meV per atom below the crystal."]}, "run_times": {"this_property": ["r²SCAN single point with band energies, 5 runs (4 atoms, 432 k-points): from 7 s (bands at 35 k-points) to 26 s (bands at 195 k-points) on 4 vCPUs (Intel Xeon), summing to 69 s.", "BoltzTraP2, band interpolation and Boltzmann transport, 3 runs (4 atoms, 4 bands): from 10 s (35 irreducible k-points) to 10 s (195 irreducible k-points) on 4 vCPUs (Intel Xeon), summing to 30 s.", "Together these used 6.6 vCPU-minutes."]}}